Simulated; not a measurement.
{"formula": "Nb2AlC", "space_group": "P6_3/mmc", "property": "the optical frequencies, with the atoms that move in each", "method": {"name": "lattice dynamics at Γ, starting from the crystal as relaxed in PBE0", "program": "our DFT code", "run_in": "PBE0", "as_run": ["Our DFT code calculated the vibrations at Γ from displacements in PBE0, for the relaxed crystal. No second code here has checked a metal's vibrations in a hybrid."], "in_general": "The harmonic frequencies at the zone centre of the primitive cell are calculated in the ground state's own method and magnetic order, for a metal or an insulator. They leave out the longitudinal shift, anharmonicity and the rest of the zone, so they can't show that a crystal is stable. Against 15 or more crystals' measurements, r²SCAN's and HSE06's highest frequency was typically 2 or 3% off, more if soft. Our DFT code gives the force constants, or VASP the forces on displaced atoms, from which our own scripts take them. The scripts impose the crystal's symmetry and the acoustic sum rule, and find the modes."}, "caution": "Some of these results are doubtful; see the notes after them.", "values": {"lowest_optical_vibration_at_Γ_in_cm⁻¹": 86, "highest_vibration_at_Γ_without_the_longitudinal_shift_in_cm⁻¹": 669}, "structure": {"cell": {"a": 3.113, "c": 13.799}, "sites": [["Nb", "4f", "1/3", "2/3", 0.5872], ["Al", "2c", "1/3", "2/3", 0.25], ["C", "2a", 0, 0, 0]], "relaxed_in": "PBE0", "starting_structure": "a calculated one from the Materials Project"}, "notes_on_the_results": {"notes": ["Our DFT code calculated the vibrations at Γ from displacements in PBE0, for the relaxed crystal. No second code here has checked a metal's vibrations in a hybrid.", "Optical vibrations at Γ in cm⁻¹, each with the element that has the largest share of its kinetic energy: 86 (×2, 94% Nb), 127 (94% Nb), 145 (×2, 52% Al), 184 (×2, 88% Al), 193 (×2, 100% Nb), 202 (×2, 52% Nb), 237 (67% Nb), 300 (100% Nb), 348 (88% Al), 364 (67% Al), 649 (94% C), 651 (94% C), 669 (×2, 94% C), 669 (×2, 94% C).", "Each element's frequency in cm⁻¹, if one of its atoms moved in every primitive cell, all in step, with the other atoms held, as a root mean square over sites and directions: Nb 205, Al 236 and C 644. That leaves out the forces between an atom and its own copies, the nearest 3.1 Å away, so an atom that moved alone could be far faster. The root mean square of all the frequencies at Γ, with the three acoustic ones as zero, is 373 cm⁻¹.", "The forces are far from proportional to the displacements, so these frequencies are rough."], "on_the_method": {"caveats": ["The forces are far from proportional to the displacements, so these frequencies are rough."]}}, "run_times": {"this_calculation": ["Our DFT code, PBE0 finite-difference Γ-point phonons with their ground state (8 atoms, 1,024 k-points): 83 min on 32 vCPUs (AMD EPYC).", "Our DFT code, r²SCAN single point with band energies (8 atoms, 507 k-points, bands at 164 k-points): 16 s on 4 vCPUs (Intel Xeon).", "Together these used 44 vCPU-hours."]}}